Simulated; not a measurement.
{"formula": "Rb2HfO2(OH)2", "space_group": "C2/m", "property": "effective masses", "method": {"name": "r²SCAN without spin–orbit coupling or phonons, as the bare bands' conductivity masses, averaged over each edge's carriers at 300 K", "program": "The DFT code and BoltzTraP2 26.3.1", "known_error": "In our tests against HSE06 with spin–orbit coupling, r²SCAN's mean masses were 8% off for the electrons of 12 semiconductors and 13% off for the holes of nine, which were mostly too light."}, "notes": ["A carrier's mass is the harmonic mean over directions.", "The distance to the next band is the least at one k-point, among the states within 0.1 eV of the edge.", "Values are capped at 50 mₑ. A heavier mass is only rough, and the interpolation's noise can make it far too light.", "Coordinates of k are in the reciprocal axes of the conventional cell.", "The remaining notes are on the crystal's structure and ground state.", "The gap in r²SCAN is typically 20 to 30% too narrow, by our tests."], "structure": {"cell": {"a": 13.521, "b": 6.183, "c": 3.179, "beta": 101.84}, "sites": [["Rb", "4i", 0.363, 0, 0.9086], ["Hf", "2a", 0, 0, 0], ["O", "4h", 0, 0.2184, 0.5], ["O", "4i", 0.1637, 0, 0.1646], ["H", "4i", 0.1712, 0, 0.4736]], "relaxed_in": "r²SCAN", "starting_structure": "a calculated one from the Alexandria database"}, "values": {"electron_mass_mₑ": 0.47, "electron_masses_by_direction_mₑ": {"at 30° from the normal to the ab plane": 0.44, "at 17° from [10−1]": 0.48, "along b": 0.5}, "electron_density_of_states_mass_mₑ": 0.46, "effective_density_of_conduction_states_at_300_K_per_cm3": 7.9e+18, "conduction_bottom_at": "Γ", "distance_to_the_next_conduction_band_eV": 0.44, "hole_mass_mₑ": 2.2, "hole_masses_by_direction_mₑ": {"along b": 1.2, "along c": 2.1, "normal to the bc plane": "over 50"}, "hole_density_of_states_mass_mₑ": 6.9, "effective_density_of_valence_states_at_300_K_per_cm3": 4.5e+20, "valence_top_at": "near k = (0.81, 0, 0.17)", "distance_to_the_next_valence_band_eV": 0.22}, "ground_state": {"method": "r²SCAN", "program": "dft", "energy_above_hull_meV_per_atom": 37, "magnetic_order": "none"}, "notes_on_the_results": {"notes": ["Holes, whose edge lies at a point near k = (0.81, 0, 0.17): 1.17 mₑ along b, 2.06 along c and 850 normal to the bc plane, with a harmonic mean of 2.23. Their density-of-states mass, with all bands and valleys, is 6.85 mₑ. At the edge's own wavevector, the next band lies 0.41 eV lower. Among the states within 0.1 eV of the edge, that vertical distance falls to about 0.22 eV."]}, "run_times": {"this_property": ["r²SCAN single point with band energies, 2 runs (9 atoms, 75 k-points): 8 s (bands at 116 k-points) and 13 s (bands at 1 k-point) on 4 vCPUs (Intel Xeon).", "r²SCAN single point with band energies, 4 runs (9 atoms, 75 k-points): from 4 s (bands at 295 k-points) to 14 s (bands at 254 k-points) on 16 vCPUs, summing to 38 s.", "BoltzTraP2, band interpolation and Boltzmann transport (9 atoms, 4 bands, 625 irreducible k-points): 9 s on 4 vCPUs (AMD EPYC).", "Together these used 12 vCPU-minutes."]}}